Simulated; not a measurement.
{"formula": "Ru2MnGe", "space_group": "Fm-3m", "property": "relaxed structure and ground state", "method": {"name": "PBE", "program": "VASP 6.6.1", "in_general": "The crystal is relaxed with density functional theory in VASP, a plane-wave PAW code, using PBE, a GGA functional, with spin. DFT starts from a learned potential's guess (PET-MAD or PET-OMat) where that lies near the starting structure, and from the starting structure too where the guess goes far. A few collinear magnetic orders are tried wherever a moment survives, and the relaxation keeps the starting symmetry unless such an order lowers it. All this is at 0 K, for perfectly ordered crystals, without zero-point energy, spin–orbit coupling, a Hubbard U or long-range dispersion forces. VASP gives the energies, forces and stresses, and our own optimiser moves the atoms and the cell, with the stress corrected for the finite cutoff."}, "structure": {"cell": {"a": 6.002}, "sites": [["Ru", "8c", 0.25, 0.25, 0.25], ["Mn", "4a", 0, 0, 0], ["Ge", "4b", 0.5, 0.5, 0.5]], "relaxed_in": "PBE", "starting_structure": "a calculated one from the Materials Cloud three-dimensional crystals database, as copied in the data set Massive Atomic Diversity", "before_relaxation": {"space_group": "Fm-3m", "cell": {"a": 5.924}, "sites": [["Ru", "8c", 0.25, 0.25, 0.25], ["Mn", "4a", 0, 0, 0], ["Ge", "4b", 0.5, 0.5, 0.5]]}}, "values": {"volume_Å3_per_atom": 13.52, "density_g_per_cm3": 10.13, "formation_energy_eV_per_atom": -0.239, "band_gap_eV": 0.0, "magnetic_order": "antiferromagnetic", "net_spin_moment_μB_per_formula_unit": 0.0, "largest_atomic_spin_moment_μB": 3.02}, "notes_on_the_results": {"notes": ["Relaxed Ru₂MnGe: space group Fm-3m, 4 atoms in the primitive cell, 13.52 Å³ per atom, 10.13 g/cm³", "Neighbours: Ru has 4 Mn at 2.60 Å, 4 Ge at 2.60 Å and 6 Ru at 3.00 Å. Mn has 8 Ru at 2.60 Å and 6 Ge at 3.00 Å. Ge has 8 Ru at 2.60 Å and 6 Mn at 3.00 Å.", "Formation energy: −0.239 eV per atom, from hcp Ru (space group P6_3/mmc), α-Mn (space group I-43m, taken as ferrimagnetic, unlike the real metal) and Ge (space group Fd-3m).", "Magnetism: antiferromagnetic, with no net moment. Spins are opposed in half of the Mn–Mn pairs at 4.24 Å and in all at 6.00 Å. The spins form alternating (111) layers, 3.5 Å apart. The moments within atomic spheres, whose radii are about 0.4 of each atom's shortest bond and so grow with it, are Ru ±0.07, Mn ±3.02 μB.", "This is the lowest state found from five collinear starts. On the structure relaxed from parallel spins, rougher runs with fewer k-points give the states these energies in meV per Mn, by the share of Mn–Mn pairs that are opposed: this order (half at 4.24 Å and all at 6.00 Å), −37; parallel, 0; 2/3 at 4.24 Å and none at 6.00 Å, +46; 2/3 at 4.24 Å and 1/3 at 6.00 Å, +64. With each relaxed and with the full k-points, this state lies 34 meV per Mn below parallel spins. The list leaves out the state without moments, which lies at +1142.", "Band gap (PBE): none, so it is a metal. The density of states at the Fermi level, averaged over about 0.1 eV, is 0.65 per eV per atom."]}, "run_times": {"this_calculation": ["VASP, PBE single point, 8 runs: from 12 s (4 atoms, 5×5×5 k-mesh, spin-polarised, light settings) to 2.5 min (8 atoms, 500 k-points, spin-polarised) on 16 vCPUs, summing to 6.4 min.", "VASP, PBE single point (16 atoms, 128 k-points, spin-polarised, light settings): 2.4 min on 32 vCPUs (AMD EPYC).", "The learned potential PET-OMat, finite-difference Hessian to precondition DFT's relaxation, 4 runs: from 9 s (8 atoms) to 12 s (4 atoms) on 4 vCPUs (AMD EPYC), summing to 42 s.", "VASP, PBE relaxation, 4 runs (spin-polarised): from 68 s (4 atoms, 7×7×7 k-mesh, 3 steps) to 4.1 min (8 atoms, 500 k-points, 2 steps) on 16 vCPUs, summing to 9.2 min.", "VASP, PBE single point with band energies (8 atoms, 500 k-points, bands at 150 k-points, spin-polarised): 6.1 min on 16 vCPUs (Intel Xeon).", "Together these used 7.1 vCPU-hours."]}}